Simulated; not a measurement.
{"formula": "NaFeIn2F6", "space_group": "Fm-3m", "property": "relaxed structure and formation energy", "method": {"name": "r²SCAN+U (U = 2.5 eV on Fe)", "program": "dft", "known_error": "On oxides and halides with a U in our tests, it missed measured formation enthalpies by 0.03 eV per atom and volumes by 1% on average. Its competing phases and elements may have used any of our builds. Put on one zero, their energies agreed within 0.13 meV per atom in nine of ten, but about one magnetic run in fifty ended in another state."}, "notes": ["A learned potential took the relaxation's first steps, and DFT finished it. No distortion of lower symmetry was looked for, except any that an order of spins or orbitals brings, so the crystal may be unstable against one.", "The hull is built from a list of measured and predicted phases of these elements, in the same method. Most of those were relaxed by a learned potential and then loosely by DFT, which in a few left the potential's cell as it was.", "The energies of the metals with a U, and of O₂, F₂ and Cl₂, each have a shift that is fitted to measured formation enthalpies.", "In our tests on fluorides of Cr and Co, the method favoured the metal's higher valence by about 0.2 eV per metal atom, which bears on the energy above the hull.", "The formation energy is relative to bcc Na, Fe's fitted energy, tetragonal In and F₂'s fitted energy.", "Our list of phases has no other structure of this formula, so none was compared.", "Its gap is called direct or indirect in the zone of the magnetic cell, which is twice as large as the crystal's primitive cell and folds its bands.", "In our tests on five chlorides and bromides, the gap in r²SCAN with a U was up to 1.5 eV too narrow. We have tested no fluoride, whose gap may be several eV too narrow.", "r²SCAN+U can choose the wrong magnetic order, or give one to a crystal that really has none."], "values": {"formation_energy_eV_per_atom": -2.387, "energy_above_hull_meV_per_atom": 122, "band_gap_eV": 2.17, "gap_is_direct": true, "least_direct_gap_eV": 2.17, "density_g_per_cm3": 4.65, "volume_Å3_per_atom": 15.09, "magnetic_order": "antiferromagnetic", "kind_of_order_is_decided_in_this_method": true, "net_moment_μB_per_formula_unit": 0.0, "dimensions_of_bonding": 3, "is_polar": false, "nearest_neighbours_Å": {"Fe–F": 1.95, "Na–F": 2.28, "In–F": 2.99}, "neighbours": {"Na": "6 F at 2.28 Å [NaF₆ octahedron]", "Fe": "6 F at 1.95 Å [FeF₆ octahedron]", "In": "12 F at 2.99 Å [InF₁₂ cuboctahedron]", "F": "1 Fe at 1.95 Å, 1 Na at 2.28 Å and 4 In at 2.99 Å"}, "shortest_distances_of_other_pairs_Å": {"Na–In": 3.66, "Fe–In": 3.66}, "lowest_mixture_of_other_formulas": [{"formula": "NaInF4", "space_group": "P2_1", "share_of_atoms": 0.6, "formation_energy_eV_per_atom": -2.914, "structure_is_from": "our own calculations"}, {"formula": "FeF2", "space_group": "P4_2/mnm", "share_of_atoms": 0.3, "formation_energy_eV_per_atom": -2.537, "structure_is_from": "the Materials Project"}, {"formula": "In", "share_of_atoms": 0.1}], "energy_above_that_mixture_meV_per_atom": 122}, "structure": {"cell": {"a": 8.451}, "sites": [["Na", "4a", 0, 0, 0], ["Fe", "4b", 0.5, 0.5, 0.5], ["In", "8c", 0.25, 0.25, 0.25], ["F", "24e", 0.2695, 0, 0]], "relaxed_in": "r²SCAN+U (U = 2.5 eV on Fe)", "before_relaxation": {"source": "a calculated one from the Alexandria database", "space_group": "Fm-3m", "cell": {"a": 8.588}, "sites": [["Na", "4a", 0, 0, 0], ["Fe", "4b", 0.5, 0.5, 0.5], ["In", "8c", 0.25, 0.25, 0.25], ["F", "24e", 0.2707, 0, 0]]}}, "notes_on_the_results": {"notes": ["The lowest orders that were compared lie within 1 meV per magnetic atom of each other, so in this method the crystal would order only below about 10 K, if at all, unless other pairs of spins couple more strongly.", "Through its 6 F, Na shares faces with 8 In, and corners with 6 Fe. Through its 6 F, Fe shares faces with 8 In, and corners with 6 Na. Through its 12 F, In shares faces with 4 Na, 4 Fe and 6 In, and corners with 12 In.", "Occupations of the d shells' natural orbitals, out of 1 for each spin, with U = 2.5 eV on Fe: Fe, majority 1.00 × 3, 0.99 × 2 and minority 0.20 × 2, 0.08 × 3."]}, "run_times": {"relaxation_and_ground_state": ["The learned potential PET-OMat, first guess at the structure, which DFT may not use (10 atoms): 11 s on 4 vCPUs (AMD EPYC).", "r²SCAN+U single point, 5 runs (spin-polarised): from 8 s (10 atoms, 4×4×4 k-mesh, light settings) to 15 s (20 atoms, 32 k-points, light settings) on 4 vCPUs, summing to 59 s.", "r²SCAN+U relaxation (10 atoms, 4×4×4 k-mesh, spin-polarised, 6 steps): 17 s on 4 vCPUs (Intel Xeon).", "r²SCAN+U relaxation, 3 runs (spin-polarised, 2 steps): from 7 s (10 atoms, 432 k-points) to 15 s (20 atoms, 216 k-points) on 16 vCPUs (Intel Xeon), summing to 30 s.", "r²SCAN+U single point (10 atoms, 4×4×4 k-mesh, light settings): 6 s on 4 vCPUs (Intel Xeon).", "r²SCAN+U single point with band energies, 2 runs (20 atoms, 216 k-points, spin-polarised): 19 s (bands at 36 k-points) and 30 s (bands at 65 k-points) on 16 vCPUs (Intel Xeon).", "Together these used 27 vCPU-minutes."]}}